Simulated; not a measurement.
{"formula": "La2YPd4Sn3", "space_group": "P-4m2", "property": "Mössbauer parameters", "of": {"nucleus": "119Sn"}, "method": {"name": "r²SCAN", "program": "dft", "known_error": "In our tests its isomer shifts missed 27 measured ones by 0.12 mm/s on average, and its splittings were typically a quarter off, and too large for tin(II)."}, "notes": ["The parameters are for atoms at rest. Velocities are for the γ ray of 23.87 keV. The splitting has the sign of eQVzz, for the excited level's tabulated quadrupole moment Q of −132 mb (Stone, IAEA, INDC(NDS)-0833, 2021). A site's number counts its element's sites in the structure's order.", "The isomer shift is against CaSnO₃ or SnO₂, from the density at the nucleus by a straight line that is fitted to the measured shifts of 27 sites. How well it ranks similar crystals hasn't been tested.", "Spin–orbit coupling is left out, which can move the gradients at and beside Sn. In our tests it moved some heavy elements' by next to nothing, and Bi's in Bi₂Se₃ by over half."], "values": {"sites": {"Sn1": {"isomer_shift_mm_per_s": 1.62, "quadrupole_splitting_mm_per_s": -0.8, "Vzz_1e21_V_per_m2": 9.62, "asymmetry": 0, "Vzz_axis": "along c"}, "Sn2": {"isomer_shift_mm_per_s": 1.69, "quadrupole_splitting_mm_per_s": 0.11, "Vzz_1e21_V_per_m2": -1.25, "asymmetry": 0.41, "Vzz_axis": "at right angles to c"}}, "mean_isomer_shift_mm_per_s": 1.67}, "structure": {"cell": {"a": 4.617, "c": 11.074}, "sites": [["La", "2g", 0, 0.5, 0.277], ["Y", "1a", 0, 0, 0], ["Pd", "1c", 0.5, 0.5, 0.5], ["Pd", "1d", 0, 0, 0.5], ["Pd", "2g", 0, 0.5, 0.8576], ["Sn", "1b", 0.5, 0.5, 0], ["Sn", "2g", 0, 0.5, 0.6228]], "relaxed_in": "r²SCAN", "starting_structure": "a calculated one from the Alexandria database"}, "ground_state": {"method": "r²SCAN", "program": "dft", "energy_above_hull_meV_per_atom": 65, "magnetic_order": "none"}, "notes_on_the_results": {"notes": ["By Löwdin's projections, Sn1's valence shell holds 1.37 s and 3.19 p electrons, of which the p orbital along the axis of Vzz holds 1.00 electrons, and the two across it 1.09 each on average; Sn2's valence shell holds 1.36 s and 2.95 p electrons, of which the p orbital along the axis of Vzz holds 1.01 electrons, and the two across it 0.97 each on average. These counts move charge from anions to cations, so they compare only between sites with like neighbours, and to about 0.03 electron. In our tests an imbalance of under 0.2 electron followed the gradient poorly. In a few test crystals an s electron was worth about +3.6 mm/s of shift, and a p electron −0.4."]}, "run_times": {"this_property": ["r²SCAN single point with electric field gradients (10 atoms, 1,620 k-points): 31 s on 16 vCPUs (AMD EPYC).", "r²SCAN single point with electric field gradients (10 atoms, 784 k-points): 50 s on 4 vCPUs (AMD EPYC).", "r²SCAN single point (10 atoms, 384 k-points): 39 s on 4 vCPUs (AMD EPYC).", "Together these used 14 vCPU-minutes."]}}